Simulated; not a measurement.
{"formula": "Y8C3OS4", "space_group": "R-3m", "property": "plasma frequency and Fermi velocity", "method": {"name": "r²SCAN", "program": "The DFT code and BoltzTraP2 26.3.1", "known_error": "In our tests on 28 metals, its plasma frequencies missed the measured ones by 13% in the median and were mostly too high, most of all in the magnets Fe and FeSn, at 1.7 and 2.6 times the measured."}, "notes": ["BoltzTraP2 interpolated the bands from 198 irreducible k-points. The sums over the Fermi surface are at 300 K, without spin–orbit coupling. The plasma frequency is Drude's, unscreened. All electrons are taken to have one mean free path λ, which isn't calculated. Correlations that make electrons heavier are left out."], "structure": {"cell": {"a": 7.378, "c": 18.87}, "sites": [["Y", "6c", 0, 0, 0.2383], ["Y", "18h", 0.1635, 0.8365, 0.0956], ["C", "9d", 0.5, 0, 0.5], ["O", "3b", 0, 0, 0.5], ["S", "3a", 0, 0, 0], ["S", "9e", 0.5, 0, 0]], "relaxed_in": "r²SCAN", "starting_structure": "a calculated one from the Alexandria database"}, "values": {"plasma_frequency_eV": 3.82, "rms_fermi_velocity_1e5_m_per_s": 7.12, "resistivity_times_mean_free_path_1e-16_ohm_m2": 24.2, "lowest_plasma_frequency_eV": 3.72, "highest_plasma_frequency_eV": 3.87, "resistivity_times_mean_free_path_along_best_axis_1e-16_ohm_m2": 23.9, "resistivity_times_mean_free_path_along_worst_axis_1e-16_ohm_m2": 24.9}, "ground_state": {"method": "r²SCAN", "program": "dft", "energy_above_hull_meV_per_atom": 11, "magnetic_order": "none"}, "notes_on_the_results": {"notes": ["The plasma frequency is 3.87 eV in the ab plane and 3.72 along c, with a root mean square of 3.82. On their own k-mesh, these sums have 0.20 states per eV and atom at the Fermi level.", "The resistivity times λ is 23.9 × 10⁻¹⁶ Ω m² in the ab plane and 24.9 along c, with a harmonic mean of 24.2."]}, "run_times": {"this_property": ["r²SCAN single point with band energies, 5 runs (16 atoms, 196 k-points): from 10 s (bands at 40 k-points) to 31 s (bands at 320 k-points) on 16 vCPUs (AMD EPYC), summing to 1.7 min.", "BoltzTraP2, band interpolation and Boltzmann transport, 3 runs (16 atoms, 3 bands): from 3 s (40 irreducible k-points) to 3 s (198 irreducible k-points) on 4 vCPUs (AMD EPYC), summing to 9 s.", "Together these used 28 vCPU-minutes."]}}